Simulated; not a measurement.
{"formula": "CrRh2", "space_group": "Cmcm", "property": "magnetic ground state among collinear orders", "method": {"name": "r²SCAN", "program": "dft", "known_error": "On metals of V to Ni other than oxides and halides in our tests, it told rightly whether a magnet has a net moment or is an antiferromagnet in 82 of 96, made strong magnets' net moments 14% too large on average, and gave moments to 13 of 22 that have no magnetic order. Its competing phases and elements may have used any of our builds. Put on one zero, their energies agreed within 0.13 meV per atom in nine of ten, but about one magnetic run in fifty ended in another state."}, "notes": ["The moments are spins alone, and a site's is that within a sphere whose radius is about 0.4 of its atom's shortest bond.", "A label such as Rh2 counts that element's sites, in the structure's order.", "r²SCAN puts the magnetic metals Cr, Fe and Co too low in energy beside many of their compounds, so one that has been made can seem unstable, most of all where that element is among its competing phases.", "Plain r²SCAN's moments in the antiferromagnetic metals that we tested were about right where the measured ones are large, but 1 to 2 μB too high where those are about 2 μB or less. Plain r²SCAN also gives moments, small or large, to many metals that have no magnetic order.", "r²SCAN's large moments on Cr made several metals' volumes over 5% too large in our tests."], "caution": "Some of these results are doubtful; see the notes after them.", "values": {"magnetic_order": "antiferromagnetic", "kind_of_order_is_decided_in_this_method": true, "net_moment_μB_per_formula_unit": 0.0, "site_moments_μB": {"Cr": [2.6, -2.6], "Rh2": [0.22, -0.22]}, "list_of_orders": [{"order": "the ground state's order (spins opposed in all of the Cr–Cr pairs at 2.76 Å, none at 3.75 Å and 3/4 at 4.65 Å)", "energy_meV_per_magnetic_atom": -157}, {"order": "spins opposed in all of the Cr–Cr pairs at 2.76 Å, half at 3.75 Å and half at 4.65 Å", "energy_meV_per_magnetic_atom": -156}, {"order": "spins opposed in all of the Cr–Cr pairs at 2.76 Å, all at 3.75 Å and 1/4 at 4.65 Å", "energy_meV_per_magnetic_atom": -131}, {"order": "spins opposed in half of the Cr–Cr pairs at 2.76 Å, half at 3.75 Å and half at 4.65 Å", "energy_meV_per_magnetic_atom": -79}, {"order": "parallel spins on Cr with Rh1 and Rh2 opposed", "energy_meV_per_magnetic_atom": 0}]}, "structure": {"cell": {"a": 2.706, "b": 13.884, "c": 4.316}, "sites": [["Cr", "4c", 0, 0.1102, 0.25], ["Rh", "4c", 0, 0.4447, 0.25], ["Rh", "4c", 0, 0.7743, 0.25]], "relaxed_in": "r²SCAN", "starting_structure": "a calculated one from the Alexandria database"}, "ground_state": {"method": "r²SCAN", "program": "dft", "energy_above_hull_meV_per_atom": 47}, "notes_on_the_results": {"notes": ["By their coarse meshes of k-points, the list's energies can be several meV off.", "Spins are opposed in all of the Cr–Cr pairs at 2.71 Å and in none at 3.74 Å. The spins form alternating (110) layers, 2.7 Å apart.", "This is the lowest state found from 12 collinear starts. The list's distances and energies, per Cr, are from rougher runs with fewer k-points, on the structure relaxed from parallel spins. With the two compared states relaxed and with the full k-points, this state lies 185 meV per Cr below the state whose large Cr spins are parallel. The list leaves out further states, from −36 up."]}}